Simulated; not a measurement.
{"formula": "VW3Se8", "space_group": "P-6m2", "property": "relaxed structure and formation energy", "method": {"name": "r²SCAN+rVV10", "program": "our DFT code", "known_error": "On layered crystals in our tests, it missed measured formation enthalpies by 0.08 eV per atom and volumes by 1.9% on average. Its competing phases and elements may have used any of our builds. Put on one zero, their energies agreed within 0.13 meV per atom in nine of ten, but about one magnetic run in fifty ended in another state."}, "notes": ["A learned potential took the relaxation's first steps, and DFT finished it. No distortion of lower symmetry was looked for, except any that an order of spins or orbitals brings, so the crystal may be unstable against one.", "The values with spin–orbit coupling rest on a further run, with no atom moved and the spins started along c. All the others leave it out. In our tests on six compounds, our DFT code and VASP differed by 0.01 eV per atom on average in the coupling's effect on the formation energy.", "The hull is built from a list of measured and predicted phases of these elements, in the same method. Most of those were relaxed by a learned potential and then loosely by DFT, which in a few left the potential's cell as it was.", "In our tests the cohesive energies of 22 transition metals missed by 0.4 eV per atom on average, and a compound carries its elements' errors in proportion.", "A label such as W1 counts that element's sites, in the structure's order.", "The formation energy is relative to bcc V, bcc W and trigonal Se.", "Our list of phases has no other structure of this formula, so none was compared.", "r²SCAN+rVV10 can give a metal moments that are too large, or that the real one lacks, and can choose the wrong order."], "caution": "Some of these results are doubtful; see the notes after them.", "values": {"formation_energy_eV_per_atom": -0.669, "energy_above_hull_meV_per_atom": 6, "cohesive_energy_eV_per_atom": 4.98, "band_gap_eV": 0.0, "states_at_fermi_level_per_eV_per_atom": 0.05, "unenhanced_sommerfeld_coefficient_mJ_per_K2_per_mol_of_atoms": 0.12, "density_g_per_cm3": 8.22, "volume_Å3_per_atom": 20.77, "magnetic_order": "ferromagnetic", "kind_of_order_is_decided_in_this_method": false, "net_moment_μB_per_formula_unit": 0.99, "formation_energy_with_spin_orbit_eV_per_atom": -0.65, "band_gap_with_spin_orbit_eV": 0.0, "states_at_fermi_level_with_spin_orbit_per_eV_per_atom": 0.06, "dimensions_of_bonding": 2, "is_polar": false, "nearest_neighbours_Å": {"V–Se": 2.48, "W–Se": 2.53}, "neighbours": {"V": "6 Se at 2.48 Å and 6 V at 3.31 Å [VSe₆ trigonal prism]", "W1 and W2": "6 Se at 2.53 Å and 6 W at 3.31 Å [WSe₆ trigonal prism]", "Se1, Se3 and Se4": "3 W at 2.53 Å", "Se2": "3 V at 2.48 Å"}, "lowest_mixture_of_other_formulas": [{"formula": "WSe2", "space_group": "P6_3/mmc", "share_of_atoms": 0.75, "formation_energy_eV_per_atom": -0.614, "structure_is_from": "the Materials Project"}, {"formula": "V5Se8", "space_group": "C2/m", "share_of_atoms": 0.187, "formation_energy_eV_per_atom": -0.987, "structure_is_from": "the Materials Project"}, {"formula": "V2Se9", "space_group": "C2/c", "share_of_atoms": 0.063, "formation_energy_eV_per_atom": -0.471, "structure_is_from": "the Materials Project"}], "energy_above_that_mixture_meV_per_atom": 6}, "structure": {"cell": {"a": 3.31, "c": 26.272}, "sites": [["V", "1a", 0, 0, 0], ["W", "1d", "1/3", "2/3", 0.5], ["W", "2h", "1/3", "2/3", 0.2466], ["Se", "2g", 0, 0, 0.4368], ["Se", "2h", "1/3", "2/3", 0.0604], ["Se", "2i", "2/3", "1/3", 0.1833], ["Se", "2i", "2/3", "1/3", 0.3098]], "relaxed_in": "r²SCAN+rVV10", "before_relaxation": {"source": "a calculated one, made by putting other elements into a structure from the Materials Project or the Crystallography Open Database and relaxing it with the learned potential PET-OMat", "space_group": "P-6m2", "cell": {"a": 3.327, "c": 29.938}, "sites": [["V", "1a", 0, 0, 0], ["W", "1d", "1/3", "2/3", 0.5], ["W", "2h", "1/3", "2/3", 0.243], ["Se", "2g", 0, 0, 0.4439], ["Se", "2h", "1/3", "2/3", 0.0536], ["Se", "2i", "2/3", "1/3", 0.1869], ["Se", "2i", "2/3", "1/3", 0.299]]}}, "notes_on_the_results": {"notes": ["The states at the Fermi level are averaged over about 0.1 eV. Its bands overlap so little that this average may be what gives it most of them, so they and the Sommerfeld coefficient are only rough.", "Through its 6 Se, V shares edges with 6 V. Through its 6 Se, each W shares edges with 6 W.", "The strongest bonds, judged by their lengths, form layers, and the shortest contact between those is Se–Se at 3.75 Å.", "The magnetic order is undecided, since the lowest states are too close to rank with confidence.", "The V ions lie on a symmetry axis and, by a rough count from the net moment, may have their d level partly filled, and no run started from a Jahn–Teller distortion that alternates from ion to ion. So r²SCAN+rVV10 could have missed a gap that needs such a distortion, or an order of the orbitals or charges.", "Any gap is under 0.05 eV, as the valence and conduction bands touch or nearly do. They are at most 0.01 eV apart.", "With spin–orbit coupling any gap is at most 0.01 eV.", "Its bands, in r²SCAN+rVV10, touch or overlap only slightly, and that functional can close a real gap."]}, "run_times": {"relaxation_and_ground_state": ["Our DFT code, r²SCAN+rVV10 single point, 2 runs (12 atoms): 16 s (242 k-points, light settings) and 18 s (49 k-points, spin-polarised) on 4 vCPUs (AMD EPYC).", "Our DFT code, r²SCAN+rVV10 single point, 11 runs (spin-polarised, light settings): from 13 s (12 atoms, 216 k-points) to 2.2 min (48 atoms, 72 k-points) on 16 vCPUs (AMD EPYC), summing to 8.6 min.", "Our DFT code, r²SCAN+rVV10 relaxation, 4 runs (spin-polarised): from 24 s (12 atoms, 81 k-points, 8 steps) to 84 s (24 atoms, 225 k-points, 2 steps) on 16 vCPUs (AMD EPYC), summing to 2.8 min.", "Our DFT code, r²SCAN+rVV10 single point (48 atoms, 72 k-points, spin-polarised, light settings): 6.0 min on 16 vCPUs (AMD EPYC).", "Our DFT code, r²SCAN+rVV10 single point with band energies, 5 runs (12 atoms, 450 k-points, spin-polarised): from 26 s (bands at 13 k-points) to 80 s (bands at 306 k-points) on 16 vCPUs (AMD EPYC), summing to 3.6 min.", "Our DFT code, r²SCAN+rVV10 single point with density of states (12 atoms, 162 k-points, 1,296-point k-mesh for the density of states, spin-polarised): 53 s on 16 vCPUs (AMD EPYC).", "Our DFT code, r²SCAN+rVV10+SOC single point with density of states (12 atoms, 162 k-points, 1,296-point k-mesh for the density of states): 7.1 min on 16 vCPUs (AMD EPYC).", "Our DFT code, r²SCAN+rVV10+SOC single point with band energies (12 atoms, 162 k-points, bands at 14 k-points): 5.2 min on 16 vCPUs (AMD EPYC).", "Together these used 9.1 vCPU-hours."]}}